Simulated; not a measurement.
{"formula": "C20H26O16Zn2", "space_group": "P-1", "property": "Bader charges", "method": {"name": "r²SCAN+rVV10, with Bader's analysis of the density", "program": "our DFT code", "known_error": "In our tests on over 100 crystals, our DFT code's and VASP's mean charges of an element differed by 0.01 e in the median, and by about 0.3 e at most, in perchlorates, where our DFT code's match a calculation with all the electrons."}, "notes": ["Sites are numbered by element in the order of the structure's list, and are given only where an element's atoms differ by 0.05 e or more.", "A Bader charge is not an oxidation state: in a salt it's usually smaller, and in an alloy it also counts how the atoms share the space.", "Our own script averages the atoms' charges, and gives any maximum of the density on a bond between two like atoms of a non-metal or metalloid to those atoms.", "The remaining notes are on the crystal's structure and ground state.", "The gap in r²SCAN+rVV10 is typically 20 to 30% too narrow, by our tests."], "values": {"mean_charges_e": {"Zn": 1.43, "H": 0.33, "C": 0.43, "O": -1.25}, "charges_of_unlike_sites_e": {"H1": 0.11, "H2": 0.64, "H3": 0.11, "H4": 0.09, "H5": 0.63, "H6": 0.07, "H7": 0.64, "H8": 0.64, "H9": 0.02, "H10": 0.04, "H11": 0.62, "H12": 0.63, "H13": 0.04, "C1": 1.71, "C2": 1.7, "C3": -0.02, "C4": -0.01, "C5": -0.01, "C6": -0.01, "C7": -0.01, "C8": 0.51, "C9": 0.43, "C10": 0.02, "O1": -1.24, "O2": -1.25, "O3": -1.29, "O4": -1.25, "O5": -1.29, "O6": -1.25, "O7": -1.17, "O8": -1.25}, "mean_basin_volumes_Å3": {"Zn": 9.6, "H": 4.0, "C": 8.4, "O": 16.4}}, "structure": {"cell": {"a": 7.463, "b": 8.517, "c": 9.755, "alpha": 68.81, "beta": 77.68, "gamma": 85.86}, "sites": [["Zn", "2i", 0.0336, 0.1458, 0.1134], ["H", "2i", 0.1035, 0.1258, 0.5595], ["H", "2i", 0.1724, 0.5813, 0.9759], ["H", "2i", 0.2554, 0.5138, 0.6967], ["H", "2i", 0.2828, 0.6057, 0.2282], ["H", "2i", 0.3162, 0.8908, 0.0787], ["H", "2i", 0.2473, 0.8074, 0.5998], ["H", "2i", 0.2969, 0.7385, 0.899], ["H", "2i", 0.2783, 0.887, 0.2434], ["H", "2i", 0.3724, 0.0609, 0.3874], ["H", "2i", 0.4144, 0.0375, 0.6422], ["H", "2i", 0.4362, 0.3056, 0.0259], ["H", "2i", 0.4383, 0.1138, 0.0851], ["H", "2i", 0.466, 0.7094, 0.5866], ["C", "2i", 0.1485, 0.1933, 0.802], ["C", "2i", 0.1599, 0.3063, 0.2595], ["C", "2i", 0.153, 0.2523, 0.5312], ["C", "2i", 0.1825, 0.3083, 0.6419], ["C", "2i", 0.1878, 0.3617, 0.382], ["C", "2i", 0.2413, 0.473, 0.6065], ["C", "2i", 0.2525, 0.5238, 0.3449], ["C", "2i", 0.2772, 0.5801, 0.4571], ["C", "2i", 0.3756, 0.8007, 0.5233], ["C", "2i", 0.4684, 0.9704, 0.4439], ["O", "2i", 0.0816, 0.164, 0.2984], ["O", "2i", 0.1283, 0.2613, 0.8999], ["O", "2i", 0.146, 0.0364, 0.8315], ["O", "2i", 0.1881, 0.6874, 0.8901], ["O", "2i", 0.2151, 0.3968, 0.1248], ["O", "2i", 0.2669, 0.9579, 0.141], ["O", "2i", 0.3362, 0.7421, 0.411], ["O", "2i", 0.479, 0.7884, 0.9644]], "relaxed_in": "r²SCAN+rVV10", "starting_structure": "a measured one from the Crystallography Open Database"}, "ground_state": {"method": "r²SCAN+rVV10", "program": "our DFT code", "energy_above_hull_meV_per_atom": 138, "magnetic_order": "none"}, "run_times": {"this_property": ["Our DFT code, r²SCAN+rVV10 single point with Bader charges (64 atoms, 80 k-points): 52 s on 16 vCPUs (AMD EPYC)."]}}